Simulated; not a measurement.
{"formula": "LaBr3", "space_group": "P6_3/m", "property": "the gap and the moments in a hybrid functional", "method": {"name": "a hybrid functional, starting from the crystal as relaxed in r²SCAN+rVV10", "program": "dft", "settings": {"hybrid": "r2SCANh"}, "run_in": "r²SCANh", "as_run": ["The DFT code calculated the crystal as relaxed in r²SCAN+rVV10, with no atom moved, in r²SCANh, which has 10% exact exchange at every range, with the rest of exchange and correlation from r²SCAN."], "in_general": "Bands and any moments are made self-consistent in the hybrid from the ground state's magnetic order, with atoms held and without spin–orbit coupling. The less a crystal screens, the more exact exchange it needs. In our tests against 125 nonmagnetic solids' measured gaps, HSE06 was mostly nearer where PBE0 gave under 5 eV, which averaged 0.5 too wide. PBE0 was nearer above. Beyond 6.5 eV both fell short. The DFT code gives the levels and the moments, and our own scripts find the band edges among them."}, "notes": ["The DFT code calculated the crystal as relaxed in r²SCAN+rVV10, with no atom moved, in r²SCANh, which has 10% exact exchange at every range, with the rest of exchange and correlation from r²SCAN."], "values": {"band_gap_by_r²SCANh_in_eV": 4.57}, "structure": {"cell": {"a": 7.964, "c": 4.509}, "sites": [["La", "2c", "1/3", "2/3", 0.25], ["Br", "6h", 0.3841, 0.086, 0.25]], "relaxed_in": "r²SCAN+rVV10", "starting_structure": "a measured one from the Crystallography Open Database"}, "notes_on_the_results": {"notes": ["Band gap (r²SCANh): 4.57 eV, direct, at Γ. r²SCAN+rVV10's own gap is 3.61 eV, and direct."]}, "run_times": {"this_calculation": ["r²SCANh single point with band energies (8 atoms, 36 k-points, bands at 3 k-points): 25 s on 16 vCPUs (AMD EPYC)."]}}